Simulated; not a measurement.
{"formula": "Ba3RhPd", "space_group": "P2_1/m", "property": "electric field gradients and quadrupole couplings", "method": {"name": "r²SCAN", "program": "our DFT code", "known_error": "In our tests on 74 crystals, none a known magnet or with a U, 83 quadrupole couplings lay typically 10% from the measured ones, but small ones can be far off, and in four salts with nearly degenerate d orbitals Fe's Mössbauer splittings were mostly 1.6 to 3 times too large."}, "notes": ["The gradients are for atoms at rest. Vzz is the tensor's principal value of largest size. A coupling is the size of eQVzz/h, for the isotope's tabulated quadrupole moment Q (Stone, IAEA, INDC(NDS)-0833, 2021). A site's number counts its element's sites in the structure's order.", "The gradient at Pd is what is left of large parts that cancel. In our repeats of gradients over 0.3 × 10²¹ V/m² that passed our other checks, our DFT code's and VASP's sizes differed by over a quarter at 3 of 36 sites of Pd and 12 of 55 of Pt.", "The gradients are those of the magnetic state, whose order, uneven filling of the orbitals or slight distortion can give a site a gradient or an asymmetry that the structure's symmetry forbids. Where it makes a site's atoms differ, the largest is given. An NQR line leaves out the hyperfine field of that order, which would split it."], "caution": "Some of these results are doubtful; see the notes after them.", "values": {"sites": {"Ba1": {"Vzz_1e21_V_per_m2": 8.7, "asymmetry": 0.28, "Vzz_axis": "at 73° to its shortest bond (to Rh)", "isotope": "137Ba", "quadrupole_coupling_size_MHz": 49.6, "highest_NQR_line_MHz": 25.1}, "Ba2": {"Vzz_1e21_V_per_m2": -5.53, "asymmetry": 0.63, "Vzz_axis": "at 22° to its shortest bond (to Rh)", "isotope": "137Ba", "quadrupole_coupling_size_MHz": 31.6, "highest_NQR_line_MHz": 16.8}, "Ba3": {"Vzz_1e21_V_per_m2": 9.24, "asymmetry": 0.65, "Vzz_axis": "along c", "isotope": "137Ba", "quadrupole_coupling_size_MHz": 52.7, "highest_NQR_line_MHz": 28.2}, "Rh": {"Vzz_1e21_V_per_m2": 0.8, "asymmetry": 0.27}, "Pd": {"Vzz_1e21_V_per_m2": -5.26, "asymmetry": 0.75, "isotope": "105Pd", "quadrupole_coupling_size_MHz": 83.9, "highest_NQR_line_MHz": 23.1}}}, "structure": {"cell": {"a": 8.746, "b": 4.755, "c": 8.993, "beta": 113.35}, "sites": [["Ba", "2e", 0.0901, 0.25, 0.2273], ["Ba", "2e", 0.3052, 0.25, 0.9097], ["Ba", "2e", 0.6429, 0.25, 0.4142], ["Rh", "2e", 0.0326, 0.25, 0.5427], ["Pd", "2e", 0.6528, 0.25, 0.8264]], "relaxed_in": "r²SCAN", "starting_structure": "a calculated one from the Alexandria database"}, "ground_state": {"method": "r²SCAN", "program": "our DFT code", "energy_above_hull_meV_per_atom": 50, "magnetic_order": "ferromagnetic", "kind_of_order_is_decided_in_this_method": false}, "notes_on_the_results": {"notes": ["At Rh and Pd, a coarser mesh of k-points may change the gradient by up to a quarter, or by 0.04 × 10²¹ V/m² where it is small.", "The remaining notes are on the crystal's structure and ground state.", "The magnetic order is undecided, since the lowest states are too close to rank with confidence. DFT often gives a metal weak moments that the real one lacks, so this one's may not be real.", "The ground state leaves out spin–orbit coupling, which is strong on Rh, and can change or remove the moments, and with them the order and any gap."]}, "run_times": {"this_property": ["Our DFT code, r²SCAN single point with electric field gradients, 2 runs (10 atoms, spin-polarised): 1.9 min (588 k-points) and 3.0 min (1,134 k-points) on 16 vCPUs (AMD EPYC)."]}}